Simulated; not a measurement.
{"formula": "Sn4BiSb5", "space_group": "I4/mmm", "property": "orbital make-up of the electronic states", "method": {"name": "r²SCAN+rVV10, with Löwdin's projections of the states", "program": "our DFT code", "known_error": "In our tests on 61 crystals, our DFT code and VASP agreed within 0.05 eV on a centre and 1 point on a share nine times in ten, but another choice of orbitals often changes a share by 10 to 60% of itself, and typically moves a centre by 0.1 eV, or by 0.3 for an early metal's d and 0.7 for a metal's p."}, "notes": ["Our DFT code projects the states on free atoms' orbitals, made orthogonal by Löwdin's method, and our own script averages over energy, so counts and shares are approximate.", "A shell's centre is the mean energy of the middle 80% of its filled states, over all its element's atoms, and its marks are the means around their 10% and 90% points. Its count includes its share of the bonds, so a formally empty shell has one too.", "Energies are from the Fermi level, and states are counted down to −17 eV. A shell may have gaps between its marks, so its centre is a mean and needn't be a level. Weight in a distant band can pull a mark far out, and the centre too.", "Densities of states are of both spins, and are converged to about 5%, except beside narrow peaks and in dips. Those at the Fermi level are averaged over about 0.1 eV, so beside a steep edge they take in its tail.", "The rest of the states lies in shells that aren't named, such as most elements' outer s, or in no orbital, as between the atoms.", "These states are calculated without spin–orbit coupling, which would split Bi 6p, Sb 5p and Sn 5p."], "values": {"filled_shells": {"Sn 5s": {"electrons_per_atom": 1.6, "centre_eV": -6.89, "lower_mark_eV": -10.5, "upper_mark_eV": -2.2}, "Sn 5p": {"electrons_per_atom": 2.3, "centre_eV": -3.45, "lower_mark_eV": null, "upper_mark_eV": -0.8}, "Bi 6s": {"electrons_per_atom": 1.9, "centre_eV": -11.11, "lower_mark_eV": -12.9, "upper_mark_eV": -5.0}, "Bi 6p": {"electrons_per_atom": 3.0, "centre_eV": -3.47, "lower_mark_eV": -8.7, "upper_mark_eV": -0.9}, "Sb 5s": {"electrons_per_atom": 1.7, "centre_eV": -9.1, "lower_mark_eV": -11.2, "upper_mark_eV": -4.2}, "Sb 5p": {"electrons_per_atom": 3.3, "centre_eV": -2.85, "lower_mark_eV": -7.2, "upper_mark_eV": -0.6}}, "states_at_the_fermi_level_per_eV_per_atom": 0.43, "mean_states_per_eV_per_atom_in_ranges_from_the_fermi_level": {"−1.5 to 0 eV": 0.55, "−0.3 to 0 eV": 0.42, "0 to 0.3 eV": 0.4, "0 to 1.5 eV": 0.39}, "shares_at_the_fermi_level_percent": {"Sb 5p": 50, "Sn 5p": 22, "Sn 5s": 11, "Bi 6p": 9, "Sb 5s": 4, "Bi 6s": 1, "the rest": 3}, "states_at_the_fermi_level_per_eV_per_atom_of_its_element": {"Sn 5s": 0.11, "Sn 5p": 0.24, "Bi 6s": 0.06, "Bi 6p": 0.39, "Sb 5s": 0.036, "Sb 5p": 0.43}}, "structure": {"cell": {"a": 4.36, "c": 30.605}, "sites": [["Sn", "4e", 0, 0, 0.2009], ["Sn", "4e", 0, 0, 0.3999], ["Bi", "2a", 0, 0, 0], ["Sb", "2b", 0, 0, 0.5], ["Sb", "4e", 0, 0, 0.1022], ["Sb", "4e", 0, 0, 0.3003]], "relaxed_in": "r²SCAN+rVV10", "starting_structure": "a calculated one from the Alexandria database"}, "ground_state": {"method": "r²SCAN+rVV10", "program": "our DFT code", "energy_above_hull_meV_per_atom": 21, "magnetic_order": "none"}, "notes_on_the_results": {"notes": ["Part of Sn 5p lies far down, among the s bands, which pull its lower mark down to −9.7 eV, so that isn't given as a value.", "Within 1.5 eV of the Fermi level the density of states, per eV and atom and averaged over about 0.1 eV, is highest (0.61) at −0.85 eV. Within 1.5 eV of the Fermi level it is lowest (0.24) at +0.90 eV."]}, "run_times": {"this_property": ["Our DFT code, r²SCAN+rVV10 single point with density of states (10 atoms, 8×8×8 k-mesh, 15×15×15 k-mesh for the density of states): 39 s on 16 vCPUs (AMD EPYC)."]}}